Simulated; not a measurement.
{"formula": "PrAlH6", "space_group": "R-3m", "property": "electric field gradients and quadrupole couplings", "method": {"name": "r²SCAN", "program": "our DFT code", "known_error": "In our tests on 74 crystals, 83 quadrupole couplings of various elements lay typically 10% from the measured ones, and within 25% four times in five, though small ones can be far off."}, "notes": ["The gradients are for atoms at rest. Vzz is the tensor's principal value of largest size. A coupling is the size of eQVzz/h, for the isotope's tabulated quadrupole moment Q (Stone, IAEA, INDC(NDS)-0833, 2021).", "Our tests had no ²H.", "Any hyperfine field from the 4f moments of Pr is left out.", "The remaining notes are on the crystal's structure and ground state.", "Pr is calculated as trivalent, with its 4f electrons held in the core, so their moment and levels are left out. Its PAW file is pslibrary's, regenerated with an added f projector that was set by agreement with VASP.", "The gap in r²SCAN is usually too narrow, but the 4f levels that are left out, above all Pr's and Tb's, can really lie inside a wide gap, and make the real one narrower still."], "structure": {"cell": {"a": 6.474, "c": 6.234}, "sites": [["Pr", "3a", 0, 0, 0], ["Al", "3b", 0, 0, 0.5], ["H", "18h", 0.1186, 0.8814, 0.6747]], "relaxed_in": "r²SCAN", "starting_structure": "a calculated one from the Materials Project"}, "values": {"sites": {"Pr": {"Vzz_1e21_V_per_m2": null}, "Al": {"Vzz_1e21_V_per_m2": -1.78, "asymmetry": 0.0, "Vzz_axis": "along c", "isotope": "27Al", "quadrupole_coupling_size_MHz": 6.3, "highest_NQR_line_MHz": 1.89}, "H": {"Vzz_1e21_V_per_m2": 0.7, "asymmetry": 0.67, "isotope": "2H", "quadrupole_coupling_size_MHz": 0.048, "highest_NQR_line_MHz": 0.044}}}, "ground_state": {"method": "r²SCAN", "program": "our DFT code", "energy_above_hull_meV_per_atom": 0, "magnetic_order_without_4f_moments": "none"}, "notes_on_the_results": {"notes": ["In 10²¹ V/m², Vzz comes out as −0.61 (asymmetry 0.00) at Pr. That isn't given as a value, since the 4f electrons are frozen as a round shell, which leaves out their own gradient.", "By Löwdin's projections, Al's p orbital along the axis of Vzz holds 0.69 electrons, and the two across it 0.60 each on average. These counts move charge from anions to cations, so they compare only between sites with like neighbours, and to about 0.03 electron. In our tests an imbalance of under 0.2 electron followed the gradient poorly."]}, "run_times": {"this_property": ["Our DFT code, r²SCAN single point with electric field gradients (8 atoms, 540 k-points): 3 s on 4 vCPUs (AMD EPYC).", "Our DFT code, r²SCAN single point (8 atoms, 540 k-points): 3 s on 4 vCPUs (AMD EPYC).", "Together these used 24 vCPU-seconds."]}}